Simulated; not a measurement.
{"formula": "Mg2Si", "space_group": "Fm-3m", "property": "point defect", "of": {"defect": "P on Si's site"}, "method": {"name": "r²SCAN supercell at one k-point, searched from several starting structures in PBEsol, corrected for its size, and set against HSE06's band edges, with the energies of the states that are stable or nearly so from a larger supercell of 108 atoms", "program": "VASP 6.6.1, with our DFT code for the band edges and the permittivity, and pydefect 0.10.1 for the correction", "known_error": "Twenty donors' levels were 0.15 eV from measured ones on average, but the seven deeper than 0.1 eV were 0.4 off and the worst 1.4; formation energies were 0.5 eV off for Schottky and Frenkel pairs, nearly all in halides, and a like calculation of neutral oxygen vacancies was 0.8 eV off; those tests had no larger supercell."}, "notes": ["Charges from +1 to −1 were calculated, in a supercell of 48 atoms whose images lie 11.0 Å apart. There, at one mean-value k-point, away from Γ, VASP relaxed seven defect structures with PBEsol, and then, with r²SCAN, the best at each charge that the defect held. A relaxation stops, often at its first step in the second functional, once it is predicted to gain under 4 meV more in the first or 8 meV in the second, and that gain is counted. One that runs out of steps may have up to 50 meV left. The size correction (after Kumagai and Oba) uses a static permittivity of 19.7.", "Aligned by the mean electrostatic potential, HSE06's valence-band top lies 0.18 eV below r²SCAN's, and its conduction-band bottom 0.06 eV below r²SCAN's, whose gap is 0.45 eV with the supercell's settings. Unless it is said below, a deep level stays put while those edges move, so its depth changes by that edge's shift.", "A DX centre isn't ruled out, since the search has missed that deep state of charge −1 in other such donors. Only the nearest neighbours are listed, so longer bonds may be left out."], "caution": "The crystal's structure or ground state is in some doubt; see the notes after the results.", "structure": {"cell": {"a": 6.338}, "sites": [["Mg", "8c", 0.25, 0.25, 0.25], ["Si", "4a", 0, 0, 0]], "relaxed_in": "r²SCAN", "starting_structure": "a measured one from the Crystallography Open Database"}, "values": {"host_band_gap_eV": 0.56, "stable_charges": [1, 0], "further_charges_may_be_stable": true, "transition_levels": [{"charges": "+1/0", "above_valence_band_eV": 0.55, "below_conduction_band_eV": 0.01, "kind": "shallow donor"}], "formation_energy_with_fermi_level_at_valence_band_top_eV": {"+1": -0.27, "0": 0.28}, "formation_energy_with_fermi_level_in_mid_gap_eV": 0.01, "growth_for_these_energies": {"favours_the_defect": "most", "chemical_potentials_from_elements_at_0_K_eV": {"P": -2.06, "Si": -0.61}, "in_equilibrium_with": ["elemental Mg", "solid Mg₃P₂ from the Materials Project"]}}, "ground_state": {"method": "r²SCAN", "program": "our DFT code", "energy_above_hull_meV_per_atom": 0, "magnetic_order": "none"}, "notes_on_the_results": {"notes": ["With r²SCAN, VASP also relaxed the states that are stable or nearly so in a larger supercell, of 108 atoms whose images lie 14.2 Å apart, and corrected them likewise. That changed their energies by −0.02 eV at +1. The results include those changes, while the structures and any other state's energy are the first cell's. Counting from the valence-band top, the first cell alone gave (+1/0) shallow, under 0.01 eV from the conduction-band bottom by a hydrogen-like model.", "The level (+1/0) is shallow: no deeper state of its electron was found by a search that began in PBEsol, and a hydrogen-like model with a calculated band mass of 0.28 free-electron masses binds it by under 0.01 eV.", "At a charge of +1, it has 8 Mg at 2.76 Å, where Si had 8 Mg at 2.74 Å.", "With the Fermi level less than 0.27 eV above the valence-band top its energy is below zero, so it would form until it had pushed the Fermi level back.", "The remaining notes are on the crystal's structure and ground state.", "In r²SCAN, a gap as narrow as this crystal's is often half the real one, or less."]}, "run_times": {"this_property": ["Our DFT code, r²SCAN single point (3 atoms, 5×5×5 k-mesh): 4 s on 4 vCPUs (AMD EPYC).", "Our DFT code, HSE06 single point with band energies (3 atoms, 6×6×6 k-mesh, bands at 1 k-point): 7 s on 16 vCPUs (AMD EPYC).", "Our DFT code, r²SCAN single point with band energies (3 atoms, 7×7×7 k-mesh, bands at 4 k-points): 4 s on 4 vCPUs (AMD EPYC).", "Our DFT code, r²SCAN DFPT Γ-point phonons, permittivity and Born charges with their ground state (3 atoms, 6×6×6 k-mesh, 9×9×9 k-mesh for the density and further k-points of its own for the field's response): 16 s on 4 vCPUs (AMD EPYC).", "pydefect, finite-size charge corrections, 7 runs: 2 to 3 s each on 4 vCPUs, summing to 19 s.", "Its runs, timed or not, include those on the perfect crystal, and any on an element, but not those behind its hull of competing phases."]}}